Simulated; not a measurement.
{"material": "Al₀.₈₁₂₅Ga₀.₁₈₇₅N/Al₀.₅Ga₀.₅N on GaN(0001)", "family": "junctions of wurtzite nitrides and oxides", "design": {"substrate": "GaN", "face": "0001", "first": "Al0.8125Ga0.1875N", "second": "Al0.5Ga0.5N"}, "junction": "Al₀.₈₁₂₅Ga₀.₁₈₇₅N/Al₀.₅Ga₀.₅N on GaN(0001)", "substrate": "GaN", "face": "0001", "method": "VASP. Each layer is strained to the substrate's lattice and relaxed in r²SCAN+rVV10. Its band edges are HSE06's, plus the shift that spin–orbit coupling gives the valence edge in r²SCAN. A superlattice of the two, relaxed in r²SCAN, lines them up. An alloy's conduction edge is the centre of its lowest unfolded valley.", "check_against_measurements": {"summary": "Against ten measured wurtzite junctions, all with GaN or ZnO as one side, changes in the barrier for holes were worse than predicting none. That comes from ScAlN on GaN, which missed a second-hand value (Jin et al., 2020, as quoted by Lonergan et al., 2026) by 0.79 eV. Our DFT code gives the same barrier within 0.01, and the cause is unchecked. Scandium was left out of these rules after that was seen. The other nine missed by 0.07 on average, where their measured barriers average only 0.11 and none is over 0.25, so they miss the bar too. Of four barriers for electrons, two came out at about half the measured value, and one at over twice it. Larger barriers are unchecked, and the gaps weren't scored.", "properties": {"barrier for electrons": {"bar": "missed, with only four measured junctions against the six needed, which were 0.18 eV off on barriers that average 0.33", "least_change_taken_as_resolved": "0.35 eV"}, "barrier for holes": {"bar": "missed, with an error in a change of 0.25 eV, or 0.09 without one junction with scandium, where predicting no change has 0.17 and the bar is half of that", "least_change_taken_as_resolved": "0.35 eV"}}, "failed": {"barrier for holes, counting one junction with scandium, which was then left out of the family": "an error in a change of 0.25 eV, against a bar of 0.09 and 0.17 for predicting no change"}}, "limits": "The atoms are at rest and the interfaces abrupt. Each layer is taken as coherent and uniform, whether or not it could be grown so. This method's gaps are mostly too small, by up to about 0.3 eV in cubic III–V compounds, 0.5 in cubic II–VI ones and 0.9 in ZnO, so it can close a narrow gap that is really open. On this polar face the layers' polarisation gives them fields. The barriers are the steps at the interfaces, without those. An alloy's small cell can split its top valence bands without any strain, which lifts its valence edge. The small cell also mixes the valleys, so the conduction edge can lie 0.3 eV above the cell's lowest level, and is then uncertain by about 0.1. The line-up is the mean over two cuts of the alloy's cell, of which the first is shown.", "definition": "A barrier is the step in energy that a carrier meets in passing from the first layer into the second, as the mean of the superlattice's two interfaces. For electrons it is the second layer's conduction edge less the first's, and for holes the first layer's valence edge less the second's.", "barriers_eV": {"HSE06": {"electrons": -0.415, "holes": -0.134}, "HSE06 with spin–orbit coupling": {"electrons": -0.415, "holes": -0.134}}, "alignment_as_calculated": "of type I, with both carriers in the second layer, though its smaller barrier is near enough to zero for the method's error to change the type", "fields_along_0001_in_the_superlattices_layers_MV_per_cm": [1.8, -2.1], "first_layer": {"material": "Al0.8125Ga0.1875N", "cell": "one special quasirandom structure of 32 atoms", "unstrained_a_by_Vegards_law_A": 3.117, "mean_strain_in_plane_percent": 2.09, "strain_along_growth_axis_percent": -1.05, "mean_tensile_stress_in_plane_GPa": 9.5, "mean_bond_lengths_A": {"Al–N": 1.911, "Ga–N": 1.961}, "band_gap_eV": {"HSE06": 4.669, "HSE06 with spin–orbit coupling": 4.669}, "HSE06_valleys_above_conduction_edge_eV": {"Γ": [0.0], "U": [1.28, 1.28, 1.28], "K": [1.68], "M": [1.86, 1.84, 1.84]}, "r2SCAN_splitting_of_top_two_valence_bands_by_strain_and_the_cells_low_symmetry_eV": 0.311, "structure_before_relaxing": {"cell_A": [[6.364, 0.0, 0.0], [-3.182, 5.511, 0.0], [0.0, 0.0, 9.897]], "symbols": ["Al", "N", "Al", "N", "Al", "N", "Al", "N", "Al", "N", "Al", "N", "Al", "N", "Ga", "N", "Ga", "N", "Al", "N", "Al", "N", "Al", "N", "Ga", "N", "Al", "N", "Al", "N", "Al", "N"], "positions_A": [[0.0, 1.837, 1.237], [0.0, 1.837, 3.093], [1.591, 0.919, 3.711], [1.591, 0.919, 0.619], [0.0, 1.837, 6.185], [0.0, 1.837, 8.041], [1.591, 0.919, 8.66], [1.591, 0.919, 5.567], [-1.591, 4.593, 1.237], [-1.591, 4.593, 3.093], [0.0, 3.674, 3.711], [0.0, 3.674, 0.619], [-1.591, 4.593, 6.185], [-1.591, 4.593, 8.041], [0.0, 3.674, 8.66], [0.0, 3.674, 5.567], [3.182, 1.837, 1.237], [3.182, 1.837, 3.093], [4.773, 0.919, 3.711], [4.773, 0.919, 0.619], [3.182, 1.837, 6.185], [3.182, 1.837, 8.041], [4.773, 0.919, 8.66], [4.773, 0.919, 5.567], [1.591, 4.593, 1.237], [1.591, 4.593, 3.093], [3.182, 3.674, 3.711], [3.182, 3.674, 0.619], [1.591, 4.593, 6.185], [1.591, 4.593, 8.041], [3.182, 3.674, 8.66], [3.182, 3.674, 5.567]]}, "structure_after_relaxing": {"cell_A": [[6.364, 0.0, 0.0], [-3.182, 5.511, 0.0], [0.0, 0.0, 9.915]], "symbols": ["Al", "N", "Al", "N", "Al", "N", "Al", "N", "Al", "N", "Al", "N", "Al", "N", "Ga", "N", "Ga", "N", "Al", "N", "Al", "N", "Al", "N", "Ga", "N", "Al", "N", "Al", "N", "Al", "N"], "positions_A": [[0.001, 1.831, 1.225], [-0.001, 1.833, 3.133], [1.588, 0.917, 3.703], [1.556, 0.898, 0.632], [0.002, 1.836, 6.159], [0.003, 1.798, 8.053], [1.588, 0.917, 8.637], [1.591, 0.918, 5.602], [-1.595, 4.597, 1.225], [-1.595, 4.594, 3.133], [-0.005, 3.671, 3.698], [-0.034, 3.655, 0.688], [-1.592, 4.595, 6.159], [-1.624, 4.615, 8.053], [-0.003, 3.673, 8.639], [-0.003, 3.672, 5.603], [3.183, 1.838, 1.214], [3.183, 1.838, 3.181], [4.776, 0.922, 3.715], [4.809, 0.94, 0.608], [3.18, 1.836, 6.167], [3.178, 1.835, 8.076], [4.775, 0.92, 8.623], [4.773, 0.922, 5.612], [1.598, 4.597, 1.225], [1.594, 4.595, 3.19], [3.187, 3.675, 3.715], [3.218, 3.695, 0.608], [1.591, 4.593, 6.155], [1.622, 4.611, 8.055], [3.184, 3.675, 8.623], [3.185, 3.672, 5.612]]}}, "second_layer": {"material": "Al0.5Ga0.5N", "cell": "one special quasirandom structure of 32 atoms", "unstrained_a_by_Vegards_law_A": 3.142, "mean_strain_in_plane_percent": 1.27, "strain_along_growth_axis_percent": -0.5, "mean_tensile_stress_in_plane_GPa": 6.0, "mean_bond_lengths_A": {"Al–N": 1.906, "Ga–N": 1.957}, "band_gap_eV": {"HSE06": 4.12, "HSE06 with spin–orbit coupling": 4.121}, "HSE06_valleys_above_conduction_edge_eV": {"Γ": [0.0], "U": [1.61, 1.62, 1.62], "K": [2.23], "M": [2.25, 2.27, 2.3]}, "r2SCAN_splitting_of_top_two_valence_bands_by_strain_and_the_cells_low_symmetry_eV": 0.084, "structure_before_relaxing": {"cell_A": [[6.364, 0.0, 0.0], [-3.182, 5.511, 0.0], [0.0, 0.0, 10.075]], "symbols": ["Al", "N", "Al", "N", "Ga", "N", "Ga", "N", "Al", "N", "Al", "N", "Ga", "N", "Ga", "N", "Al", "N", "Ga", "N", "Al", "N", "Ga", "N", "Ga", "N", "Al", "N", "Ga", "N", "Al", "N"], "positions_A": [[0.0, 1.837, 1.259], [0.0, 1.837, 3.149], [1.591, 0.919, 3.778], [1.591, 0.919, 0.63], [0.0, 1.837, 6.297], [0.0, 1.837, 8.186], [1.591, 0.919, 8.816], [1.591, 0.919, 5.667], [-1.591, 4.593, 1.259], [-1.591, 4.593, 3.149], [0.0, 3.674, 3.778], [0.0, 3.674, 0.63], [-1.591, 4.593, 6.297], [-1.591, 4.593, 8.186], [0.0, 3.674, 8.816], [0.0, 3.674, 5.667], [3.182, 1.837, 1.259], [3.182, 1.837, 3.149], [4.773, 0.919, 3.778], [4.773, 0.919, 0.63], [3.182, 1.837, 6.297], [3.182, 1.837, 8.186], [4.773, 0.919, 8.816], [4.773, 0.919, 5.667], [1.591, 4.593, 1.259], [1.591, 4.593, 3.149], [3.182, 3.674, 3.778], [3.182, 3.674, 0.63], [1.591, 4.593, 6.297], [1.591, 4.593, 8.186], [3.182, 3.674, 8.816], [3.182, 3.674, 5.667]]}, "structure_after_relaxing": {"cell_A": [[6.364, 0.0, 0.0], [-3.182, 5.511, 0.0], [0.0, 0.0, 10.101]], "symbols": ["Al", "N", "Al", "N", "Ga", "N", "Ga", "N", "Al", "N", "Al", "N", "Ga", "N", "Ga", "N", "Al", "N", "Ga", "N", "Al", "N", "Ga", "N", "Ga", "N", "Al", "N", "Ga", "N", "Al", "N"], "positions_A": [[0.003, 1.836, 1.266], [0.034, 1.854, 3.161], [1.595, 0.919, 3.743], [1.593, 0.917, 0.713], [0.009, 1.838, 6.275], [0.005, 1.837, 8.224], [1.597, 0.92, 8.846], [1.63, 0.937, 5.647], [-1.597, 4.591, 1.264], [-1.597, 4.592, 3.171], [-0.006, 3.673, 3.743], [-0.037, 3.654, 0.701], [-1.593, 4.594, 6.276], [-1.627, 4.577, 8.237], [-0.005, 3.676, 8.846], [-0.002, 3.676, 5.636], [3.18, 1.844, 1.257], [3.146, 1.862, 3.148], [4.768, 0.926, 3.761], [4.771, 0.96, 0.695], [3.174, 1.842, 6.285], [3.175, 1.879, 8.19], [4.765, 0.925, 8.831], [4.736, 0.938, 5.715], [1.6, 4.587, 1.256], [1.596, 4.553, 3.208], [3.188, 3.669, 3.759], [3.223, 3.651, 0.635], [1.595, 4.584, 6.285], [1.625, 4.571, 8.251], [3.185, 3.668, 8.833], [3.185, 3.631, 5.653]]}}, "superlattice_before_relaxing": {"cell_A": [[6.364, 0.0, 0.0], [-3.182, 5.511, 0.0], [0.0, 0.0, 30.023]], "symbols": ["Al", "N", "Al", "N", "Al", "N", "Al", "N", "Al", "N", "Al", "N", "Al", "N", "Ga", "N", "Ga", "N", "Al", "N", "Al", "N", "Al", "N", "Ga", "N", "Al", "N", "Al", "N", "Al", "N", "Al", "N", "Al", "N", "Al", "N", "Al", "N", "Ga", "N", "Al", "N", "Ga", "N", "Al", "N", "Al", "N", "Al", "N", "Ga", "N", "Ga", "N", "Al", "N", "Al", "N", "Ga", "N", "Ga", "N", "Al", "N", "Ga", "N", "Al", "N", "Ga", "N", "Ga", "N", "Al", "N", "Ga", "N", "Al", "N", "Al", "N", "Al", "N", "Al", "N", "Al", "N", "Al", "N", "Ga", "N", "Ga", "N", "Al", "N"], "positions_A": [[0.001, 1.831, 1.225], [-0.001, 1.833, 3.133], [1.588, 0.917, 3.703], [1.556, 0.898, 0.632], [0.002, 1.836, 6.159], [0.003, 1.798, 8.053], [1.588, 0.917, 8.637], [1.591, 0.918, 5.602], [-1.595, 4.597, 1.225], [-1.595, 4.594, 3.133], [-0.005, 3.671, 3.698], [-0.034, 3.655, 0.688], [-1.592, 4.595, 6.159], [-1.624, 4.615, 8.053], [-0.003, 3.673, 8.639], [-0.003, 3.672, 5.603], [3.183, 1.838, 1.214], [3.183, 1.838, 3.181], [4.776, 0.922, 3.715], [4.809, 0.94, 0.608], [3.18, 1.836, 6.167], [3.178, 1.835, 8.076], [4.775, 0.92, 8.623], [4.773, 0.922, 5.612], [1.598, 4.597, 1.225], [1.594, 4.595, 3.19], [3.187, 3.675, 3.715], [3.218, 3.695, 0.608], [1.591, 4.593, 6.155], [1.622, 4.611, 8.055], [3.184, 3.675, 8.623], [3.185, 3.672, 5.612], [0.001, 1.831, 11.139], [-0.001, 1.833, 13.048], [1.588, 0.917, 13.618], [1.556, 0.898, 10.546], [-1.595, 4.597, 11.139], [-1.595, 4.594, 13.048], [-0.005, 3.671, 13.612], [-0.034, 3.655, 10.603], [3.183, 1.838, 11.128], [3.183, 1.838, 13.095], [4.776, 0.922, 13.629], [4.809, 0.94, 10.523], [1.598, 4.597, 11.14], [1.594, 4.595, 13.105], [3.187, 3.675, 13.629], [3.218, 3.695, 10.523], [0.003, 1.836, 16.137], [0.034, 1.854, 18.033], [1.595, 0.919, 18.615], [1.593, 0.917, 15.585], [0.009, 1.838, 21.147], [0.005, 1.837, 23.096], [1.597, 0.92, 23.718], [1.63, 0.937, 20.519], [-1.597, 4.591, 16.136], [-1.597, 4.592, 18.043], [-0.006, 3.673, 18.615], [-0.037, 3.654, 15.573], [-1.593, 4.594, 21.148], [-1.627, 4.577, 23.109], [-0.005, 3.676, 23.717], [-0.002, 3.676, 20.508], [3.18, 1.844, 16.129], [3.146, 1.862, 18.02], [4.768, 0.926, 18.633], [4.771, 0.96, 15.567], [3.174, 1.842, 21.157], [3.175, 1.879, 23.062], [4.765, 0.925, 23.703], [4.736, 0.938, 20.587], [1.6, 4.587, 16.128], [1.596, 4.553, 18.08], [3.188, 3.669, 18.631], [3.223, 3.651, 15.506], [1.595, 4.584, 21.157], [1.625, 4.571, 23.123], [3.185, 3.668, 23.705], [3.185, 3.631, 20.525], [0.003, 1.836, 26.238], [0.034, 1.854, 28.134], [1.595, 0.919, 28.716], [1.593, 0.917, 25.686], [-1.597, 4.591, 26.237], [-1.597, 4.592, 28.144], [-0.006, 3.673, 28.716], [-0.037, 3.654, 25.674], [3.18, 1.844, 26.23], [3.146, 1.862, 28.121], [4.768, 0.926, 28.734], [4.771, 0.96, 25.668], [1.6, 4.587, 26.229], [1.596, 4.553, 28.181], [3.188, 3.669, 28.732], [3.223, 3.651, 25.607]]}, "superlattice_after_relaxing": {"cell_A": [[6.364, 0.0, 0.0], [-3.182, 5.511, 0.0], [0.0, 0.0, 30.023]], "symbols": ["Al", "N", "Al", "N", "Al", "N", "Al", "N", "Al", "N", "Al", "N", "Al", "N", "Ga", "N", "Ga", "N", "Al", "N", "Al", "N", "Al", "N", "Ga", "N", "Al", "N", "Al", "N", "Al", "N", "Al", "N", "Al", "N", "Al", "N", "Al", "N", "Ga", "N", "Al", "N", "Ga", "N", "Al", "N", "Al", "N", "Al", "N", "Ga", "N", "Ga", "N", "Al", "N", "Al", "N", "Ga", "N", "Ga", "N", "Al", "N", "Ga", "N", "Al", "N", "Ga", "N", "Ga", "N", "Al", "N", "Ga", "N", "Al", "N", "Al", "N", "Al", "N", "Al", "N", "Al", "N", "Al", "N", "Ga", "N", "Ga", "N", "Al", "N"], "positions_A": [[0.007, 1.841, 1.219], [0.004, 1.839, 3.126], [1.588, 0.916, 3.704], [1.554, 0.897, 0.61], [0.001, 1.835, 6.165], [0.002, 1.798, 8.057], [1.588, 0.918, 8.645], [1.59, 0.917, 5.601], [-1.59, 4.594, 1.21], [-1.59, 4.594, 3.121], [-0.005, 3.672, 3.706], [-0.04, 3.651, 0.616], [-1.592, 4.595, 6.168], [-1.624, 4.615, 8.059], [-0.002, 3.673, 8.654], [-0.003, 3.673, 5.606], [3.173, 1.839, 1.221], [3.18, 1.839, 3.181], [4.778, 0.922, 3.708], [4.807, 0.941, 0.657], [3.181, 1.836, 6.171], [3.179, 1.835, 8.079], [4.775, 0.92, 8.636], [4.774, 0.922, 5.606], [1.589, 4.584, 1.217], [1.592, 4.59, 3.182], [3.188, 3.677, 3.715], [3.22, 3.693, 0.601], [1.592, 4.594, 6.163], [1.623, 4.612, 8.061], [3.184, 3.675, 8.636], [3.186, 3.674, 5.61], [0.003, 1.83, 11.155], [0.001, 1.832, 13.061], [1.586, 0.914, 13.645], [1.556, 0.899, 10.552], [-1.595, 4.599, 11.153], [-1.594, 4.597, 13.057], [-0.01, 3.67, 13.632], [-0.034, 3.654, 10.615], [3.181, 1.837, 11.149], [3.181, 1.836, 13.114], [4.778, 0.925, 13.652], [4.809, 0.94, 10.535], [1.598, 4.597, 11.162], [1.593, 4.595, 13.127], [3.191, 3.676, 13.649], [3.218, 3.695, 10.535], [0.004, 1.838, 16.122], [0.036, 1.856, 18.024], [1.596, 0.92, 18.605], [1.588, 0.914, 15.55], [0.01, 1.837, 21.137], [0.005, 1.837, 23.094], [1.598, 0.92, 23.711], [1.631, 0.938, 20.513], [-1.591, 4.594, 16.128], [-1.591, 4.594, 18.038], [-0.005, 3.673, 18.609], [-0.041, 3.653, 15.531], [-1.594, 4.594, 21.135], [-1.628, 4.577, 23.105], [-0.005, 3.676, 23.709], [-0.001, 3.675, 20.504], [3.178, 1.838, 16.112], [3.146, 1.858, 18.009], [4.768, 0.926, 18.62], [4.776, 0.961, 15.546], [3.175, 1.843, 21.146], [3.176, 1.881, 23.058], [4.765, 0.926, 23.698], [4.737, 0.939, 20.581], [1.59, 4.59, 16.118], [1.592, 4.554, 18.074], [3.188, 3.668, 18.611], [3.223, 3.657, 15.538], [1.597, 4.583, 21.147], [1.626, 4.571, 23.122], [3.186, 3.668, 23.702], [3.186, 3.63, 20.513], [0.004, 1.838, 26.234], [0.038, 1.859, 28.132], [1.587, 0.916, 28.721], [1.594, 0.917, 25.687], [-1.595, 4.591, 26.234], [-1.593, 4.592, 28.145], [-0.011, 3.67, 28.729], [-0.038, 3.655, 25.672], [3.178, 1.843, 26.235], [3.143, 1.86, 28.137], [4.775, 0.926, 28.729], [4.771, 0.96, 25.673], [1.597, 4.586, 26.23], [1.591, 4.549, 28.191], [3.19, 3.674, 28.73], [3.222, 3.65, 25.613]]}, "run_times": ["r²SCAN+rVV10 relaxation of a strained layer in VASP, 2 runs (32 atoms): 821 to 1,066 s each on 16 vCPUs (Intel Xeon).", "r²SCAN and HSE06 levels of a strained layer in VASP, 2 runs (32 atoms): 803 to 1,725 s each on 16 vCPUs (AMD EPYC, Intel Xeon).", "r²SCAN levels of a strained layer, without and with spin–orbit coupling, in VASP, 2 runs (32 atoms): 441 to 636 s each on 16 vCPUs (Intel Xeon).", "r²SCAN relaxation of the superlattice in VASP, 2 runs (96 atoms): 1,242 to 1,425 s each on 60 vCPUs (Intel Xeon)."]}